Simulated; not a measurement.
{"formula": "NpGa4", "space_group": "Imma", "property": "plasma frequency and Fermi velocity", "method": {"name": "r²SCAN", "program": "The DFT code and BoltzTraP2 26.3.1", "known_error": "In our tests on 28 metals, its plasma frequencies missed the measured ones by 13% in the median and were mostly too high, most of all in the magnets Fe and FeSn, at 1.7 and 2.6 times the measured."}, "notes": ["BoltzTraP2 interpolated the bands from 14416 irreducible k-points. The sums over the Fermi surface are at 300 K, without spin–orbit coupling. The plasma frequency is Drude's, unscreened. All electrons are taken to have one mean free path λ, which isn't calculated. Correlations that make electrons heavier are left out.", "In reality an actinide's 5f bands are much changed by spin–orbit coupling and by correlation, which are left out, so these figures are only a rough guide wherever those bands reach the Fermi level.", "These are the figures of the magnetic order that is given, and can change much with that order.", "The remaining notes are on the crystal's structure and ground state.", "A partly filled 5f shell has several states in r²SCAN, and a calculation can end in one that is up to 0.1 eV per atom above the lowest, with another gap and another ranking of the magnetic orders. In our tests, r²SCAN's volumes for metals with moments on uranium, plutonium or americium ran from 6% too small to 15% too large.", "The ground state's moments on neptunium are the spins alone, without the orbital moments that spin–orbit coupling brings. The real moments on neptunium, and their order, may be quite different, and in many such metals they vanish.", "DFT can miss strong correlation in the 5f bands of neptunium, so the real states at the Fermi level may be quite different.", "r²SCAN can give a metal moments that are too large, or that the real one lacks, and can choose the wrong order."], "caution": "The crystal's structure or ground state is in some doubt; see the notes after the results.", "structure": {"cell": {"a": 4.346, "b": 6.338, "c": 13.749}, "sites": [["Np", "4e", 0, 0.25, 0.3877], ["Ga", "4a", 0, 0, 0], ["Ga", "4e", 0, 0.25, 0.6084], ["Ga", "8h", 0, 0.0382, 0.8021]], "relaxed_in": "r²SCAN", "starting_structure": "a calculated one from the Materials Project"}, "values": {"plasma_frequency_eV": 2.97, "rms_fermi_velocity_1e5_m_per_s": 4.72, "resistivity_times_mean_free_path_1e-16_ohm_m2": 28.3, "lowest_plasma_frequency_eV": 2.53, "highest_plasma_frequency_eV": 3.64, "resistivity_times_mean_free_path_along_best_axis_1e-16_ohm_m2": 20.7, "resistivity_times_mean_free_path_along_worst_axis_1e-16_ohm_m2": 34.7}, "ground_state": {"method": "r²SCAN", "program": "dft", "energy_above_hull_meV_per_atom": 6, "magnetic_order": "antiferromagnetic"}, "notes_on_the_results": {"notes": ["The plasma frequency is 3.64 eV along a, 2.61 along c and 2.53 along b, with a root mean square of 2.97. On their own k-mesh, these sums have 0.29 states per eV and atom at the Fermi level.", "The resistivity times λ is 20.7 × 10⁻¹⁶ Ω m² along a, 34.3 along c and 34.7 along b, with a harmonic mean of 28.3.", "The remaining notes are on the crystal's structure and ground state.", "In its magnetic order, a distortion shifts atoms by up to 0.01 Å, which is averaged out in the structure that is given."]}, "run_times": {"this_property": ["r²SCAN single point with band energies, 47 runs (20 atoms, 294 k-points, spin-polarised): from 6.0 min (bands at 112 k-points) to 12 min (bands at 320 k-points) on 16 vCPUs (AMD EPYC), summing to 7.1 h.", "BoltzTraP2, band interpolation and Boltzmann transport, 4 runs (20 atoms, 18 bands): from 4 s (112 irreducible k-points) to 27 s (2,423 irreducible k-points) on 4 vCPUs (AMD EPYC), summing to 43 s.", "BoltzTraP2, band interpolation and Boltzmann transport, 2 runs (20 atoms, 18 bands): 1.7 min (6,916 irreducible k-points) and 10 min (14,416 irreducible k-points) on 32 vCPUs.", "Together these used 120 vCPU-hours."]}}